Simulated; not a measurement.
{"formula": "ErCuSi", "space_group": "P6_3/mmc", "property": "band gap", "method": {"name": "HSE06, without phonons or spin–orbit coupling", "program": "our DFT code", "known_error": "In our tests HSE06 closed several narrow gaps, of up to 0.3 eV, and an optical one of 0.75 eV. A zero can also be false where the real crystal has a lower symmetry."}, "notes": ["The remaining notes are on the crystal's structure and ground state.", "Er is calculated as trivalent, with its 4f electrons held in the core, so their moment and levels are left out. Its PAW file is pslibrary's, regenerated with an added f projector that was set by agreement with VASP."], "caution": "The crystal's structure or ground state is in some doubt; see the notes after the results.", "values": {"band_gap_eV": 0.0}, "structure": {"cell": {"a": 4.087, "c": 7.442}, "sites": [["Er", "2a", 0, 0, 0], ["Cu", "2c", "1/3", "2/3", 0.25], ["Si", "2d", "1/3", "2/3", 0.75]], "relaxed_in": "r²SCAN", "starting_structure": "a measured one from the Crystallography Open Database"}, "ground_state": {"method": "r²SCAN", "program": "our DFT code", "energy_above_hull_meV_per_atom": 0, "band_gap_eV": 0.0, "magnetic_order_without_4f_moments": "none"}, "notes_on_the_results": {"notes": ["The remaining notes are on the crystal's structure and ground state.", "Only estimates put some other structures of this formula higher, so one may still be lower. They rest partly on a stored DFT result in VASP's r²SCAN, shifted by a fit to the scale of our DFT code's r²SCAN, and partly on a structure that a learned potential relaxed, and DFT didn't."]}, "run_times": {"this_property": ["Our DFT code, HSE06 single point with band energies (6 atoms, 196 k-points, bands at 4 k-points): 65 s on 16 vCPUs (AMD EPYC)."]}}